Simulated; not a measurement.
{"formula": "AgIn2SbTe2", "space_group": "Cmc2_1", "property": "lattice thermal conductivity", "of": {"temperature_K": 300}, "method": {"name": "the phonons' Boltzmann equation with three-phonon, four-phonon and isotope scattering, and wave-like tunnelling between branches, on forces from r²SCAN+rVV10", "program": "The DFT code, phono3py 4.13 and FourPhonon 1.3, with our own scripts for the force constants", "known_error": "In our test of r²SCAN near 300 K on 44 crystals that are bonded in three dimensions, it lay typically 13% above single crystals' measured values and 50% above polycrystals', and one in ten was off by a factor of 2."}, "notes": ["The crystal is taken as perfectly ordered, and any mixing of its elements on one kind of site, as in a solid solution, would usually lower the conductivity, and greatly if their masses differ widely.", "The conductivity is a mean over directions, for the perfect lattice as it is at 0 K, whether or not that survives to this temperature.", "The force constants were fitted to the forces in 118 randomly displaced supercells, without the long-range forces of Born charges, for which the crystal's gap in r²SCAN+rVV10 is too narrow.", "The strongest bonds set the cubic forces' share, which says little of a loosely held atom.", "The carriers' medians are weighted by the heat that each mode carries, and that of the free path needn't be the product of the other two. These medians follow whichever modes still carry the heat, so more scattering can raise them.", "Branches are counted from the lowest at each wavevector.", "The phonons' mesh has 810 wavevectors, and a listed mode's share of the heat is that of all its equivalent wavevectors together. The modes nearest Γ also stand for the longer waves that the mesh misses, so their shares, and those of the lowest frequencies, depend on the mesh. The four-phonon rates are sampled at random, so the lifetime and share of a mode that is scattered mostly that way can be far off.", "Tunnelling between branches is in the conductivity, and is left out of the shares of the heat and of the medians.", "Wavevectors q are in the reciprocal axes of the conventional cell.", "The values leave out spin–orbit coupling.", "The remaining notes are on the crystal's structure and ground state.", "r²SCAN+rVV10 puts Cu's and Ag's filled d levels too high, so such a compound's gap is typically 0.6 to 1.1 eV too narrow, and can close."], "values": {"conductivity_W_per_m_K": 1.5, "conductivity_by_axis_W_per_m_K": {"a": 1.6, "b": 1.4, "c": 1.6}, "isotopically_pure_conductivity_W_per_m_K": 1.5, "conductivity_in_100_nm_grains_W_per_m_K": 0.95, "conductivity_by_axis_within_one_100_nm_grain_W_per_m_K": {"a": 1.0, "b": 0.89, "c": 0.94}, "frequency_below_which_heat_is_carried_in_100_nm_grains_cm-1": {"50%": 26, "90%": 72}, "percent_of_heat_by_the_lowest_three_branches_in_100_nm_grains": 53, "lattice_thermal_diffusivity_mm2_per_s": 1.3, "isochoric_heat_capacity_MJ_per_m3_K": 1.18, "heat_carriers": {"median_free_path_nm": 70, "median_speed_km_per_s": 1.3, "median_lifetime_ps": 46, "percent_of_heat_capacity_that_carries_half_the_heat": 0.63}, "frequency_below_which_heat_is_carried_cm-1": {"50%": 19, "90%": 57}, "percent_of_heat_by_frequency_cm-1": {"0 to 10": 17, "10 to 20": 36, "20 to 30": 20, "30 to 40": 11, "40 to 50": 5, "50 to 60": 2, "60 to 70": 3, "70 to 80": 3, "over 80": 4}, "percent_of_heat_by_branch": {"1": 30, "2": 28, "3": 12, "4": 4, "5": 3, "6": 2, "7 to 36": 21}, "modes_that_carry_the_most_heat": [{"branch": 2, "at": "q = (0, 0, 1/9)", "equivalent_wavevectors": 2, "frequency_cm-1": 7, "speed_km_per_s": 1.3, "lifetime_ps": 490, "percent_of_heat": 2.8}, {"branch": 1, "at": "q = (1/5, 1/9, 1/9)", "equivalent_wavevectors": 8, "frequency_cm-1": 12, "speed_km_per_s": 1.4, "lifetime_ps": 120, "percent_of_heat": 2.4}, {"branch": 2, "at": "q = (1/5, 1/9, 1/9)", "equivalent_wavevectors": 8, "frequency_cm-1": 14, "speed_km_per_s": 1.6, "lifetime_ps": 87, "percent_of_heat": 2.1}, {"branch": 2, "at": "q = (0, 1/9, 1/9)", "equivalent_wavevectors": 4, "frequency_cm-1": 12, "speed_km_per_s": 1.7, "lifetime_ps": 130, "percent_of_heat": 2.0}, {"branch": 1, "at": "q = (1/5, 0, 1/9)", "equivalent_wavevectors": 4, "frequency_cm-1": 10, "speed_km_per_s": 1.4, "lifetime_ps": 170, "percent_of_heat": 2.0}, {"branch": 3, "at": "q = (1/5, 0, 0)", "equivalent_wavevectors": 2, "frequency_cm-1": 15, "speed_km_per_s": 3.0, "lifetime_ps": 69, "percent_of_heat": 2.0}, {"branch": 1, "at": "q = (1/5, 0, 0)", "equivalent_wavevectors": 2, "frequency_cm-1": 7, "speed_km_per_s": 1.4, "lifetime_ps": 320, "percent_of_heat": 1.9}, {"branch": 1, "at": "q = (1/5, 1/9, 0)", "equivalent_wavevectors": 4, "frequency_cm-1": 9, "speed_km_per_s": 1.4, "lifetime_ps": 170, "percent_of_heat": 1.9}], "heat_capacity_weighted_anharmonic_linewidth_percent_of_frequency": 3.7, "cubic_forces_at_classical_thermal_displacements_percent_of_harmonic": 24, "four_phonon_percent_of_heat_carrying_phonons_scattering": 25, "tunnelling_percent_of_conductivity": 7}, "structure": {"cell": {"a": 13.727, "b": 7.895, "c": 7.571}, "sites": [["Ag", "4a", 0, 0.1789, 0], ["In", "8b", 0.154, 0.3202, 0.4859], ["Sb", "4a", 0, 0.1376, 0.3532], ["Te", "8b", 0.168, 0.3369, 0.8666]], "relaxed_in": "r²SCAN+rVV10", "starting_structure": "a calculated one from the Alexandria database"}, "ground_state": {"method": "r²SCAN+rVV10", "program": "dft", "energy_above_hull_meV_per_atom": 85, "magnetic_order": "none"}, "notes_on_the_results": {"notes": ["The conductivity would be 40% higher without four-phonon scattering, and 1% lower in the relaxation-time approximation.", "Our own correction for the longest sound waves, which phono3py's mesh samples poorly, gives 13% of the conductivity.", "The grains' walls are taken to scatter every phonon. The conductivity in grains includes 0.10 W/(m K) of tunnelling, which was calculated again with the walls' scattering added to the modes' widths. The values by axis within one grain include tunnelling.", "Tunnelling isn't calculated again for the mean values without four-phonon scattering and with one isotope of each element, but is held at 0.10 W/(m K).", "By the fitted force constants, the lowest optical mode at Γ is 21 cm⁻¹, moving the atoms mostly along a, with 34% of its kinetic energy on Te, 27% on In, 25% on Ag and 14% on Sb; and the lowest mode of the waves that double the cell, at q = (0, 0, 1/2), is 21 cm⁻¹, moving the atoms mostly along a, with 36% of its kinetic energy on Te, 31% on In, 21% on Ag and 13% on Sb. Under 40 cm⁻¹ the fit can be off by tens of cm⁻¹, and can hide a weak instability. A mode can be low because its atoms are heavy, so these shares needn't show which atom is held most loosely.", "A separate calculation of its harmonic spectrum, by frozen waves, found no imaginary mode at its own wavevectors."]}, "run_times": {"this_property": ["Drawing of randomly displaced supercells: 1 s on 4 vCPUs (AMD EPYC).", "r²SCAN+rVV10 single point, 122 runs: from 16 s (36 atoms, 16 k-points) to 3.4 min (60 atoms, 16 k-points) on 16 vCPUs, summing to 1.8 h.", "phono3py and FourPhonon, phonon Boltzmann transport with three-phonon scattering and randomly sampled four-phonon processes, after a fit of force constants to given forces (12 atoms, 810 three-phonon q-points): 5.3 min on 16 vCPUs (AMD EPYC).", "Together these used 30 vCPU-hours."]}}